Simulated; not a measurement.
{"material": "amorphous SiO₂/largely crystalline HfO₂ with an oxide layer of 75% Ba and 25% Ca", "family": "dipole layers between amorphous silica and largely crystalline hafnia", "design": {"dopant": "Ca", "codopant": "Ba", "share": 75}, "added_cations_1e14_per_cm2": {"Ba": 5.44, "Ca": 1.81}, "method": "Learned potentials made this structure. NEP89 quenched the two films, and PET-MAD relaxed them, and then, with every mass set to 25 u, melted the middle of the stack at 5000 K, held it at 3200 K for 4.5 ps, cooled it to 1400 K in 9 ps and then to 100 K, and relaxed it. r²SCAN at 500 eV (PAW, Γ point, dipole correction) then relaxed it for up to 12 steps, towards 0.12 eV/Å. Atoms tagged 0 stayed where the potentials put them, and those tagged 2 moved as one body. The undoped stacks' and crystalline oxides' values were calculated beforehand in the DFT code, with the same PAW files. A threshold shift is the vacuum step of a blank, which is the same stack with a layer of HfO₂, less this stack's.", "check_against_measurements": "This method missed its check: for six elements, differences between mean shifts were 0.32 V off, where 0.25 was allowed and predicting no change gives 0.44. That supports a large change's direction, and not its size. The other quantities are unchecked. No measured shift was compared for Ba. No measured shift was compared for Ca.", "limits": "There is no silicon channel, gate metal or fixed charge, and the layer was put at the interface by hand. The potentials have no explicit long-range electrostatics. PET-MAD's energies favour large dipoles more than r²SCAN's do, so it probably exaggerates differences between layers. The slab's free faces can set its gap. The melt's height is fixed by an assumed volume for each oxide, which the added thickness mostly repeats.", "note": "This is one small glass. Its step scatters from glass to glass by 0.6 to 1.2 V, depending on the layer, so only the mean of many is a prediction. A state's shares are as the DFT code divides it among the atoms, and another division would give other shares.", "zero_of_the_shifts": "The blank only adds HfO₂ to HfO₂, which should shift nothing, yet its vacuum step lies 0.26 ± 0.05 V from that of the stack with no layer, for an unknown cause. So the zero of these shifts is unsure by about that much, and those from the blank were mostly more negative than the measured ones.", "threshold_shift_of_all_cells_V": {"mean": -1.33, "standard_error": 0.085, "cells": 128, "mean_from_the_stack_with_no_layer": -1.065}, "r2SCAN": {"vacuum_step_hafnia_less_silica_eV": 0.17, "slab_gap_eV": 4.029, "highest_filled_state_shares": {"Si": 0.0, "O": 0.94, "Hf": 0.04, "Ca": 0.0, "Ba": 0.01}, "lowest_empty_state_shares": {"Si": 0.25, "O": 0.7, "Hf": 0.01, "Ca": 0.01, "Ba": 0.04}, "threshold_shift_V": -1.574, "largest_force_left_eV_per_angstrom": 0.094, "dopants": {"Ba": {"effective_coordination_number": 5.58, "oxygen_bond_angstrom": 2.721, "share_of_its_oxygens_on_Si": 0.45, "share_of_its_oxygens_on_Hf": 0.55}, "Ca": {"effective_coordination_number": 5.28, "oxygen_bond_angstrom": 2.373, "share_of_its_oxygens_on_Si": 0.4, "share_of_its_oxygens_on_Hf": 0.7}}, "Si_O_Si_bridges": 44, "oxygens_on_one_Si": 8, "O_O_bonds": 0}, "structure_from_the_learned_potentials": {"cell_angstrom": [10.5, 10.5, 29.0], "elements": "Si O Si O O Si Si O Si O O O O Si O Si O O O O Si O Si O O Si Si Si O O O O Si O O Si O O O Si O O O Si O Si O O O O O O O Si Si O O O O O O O Si Si Si O Si O O Si O O O Hf O O O Hf Hf O Hf O O O O O O O O O O Hf O O O Hf O O O Hf O O O O O Hf O O O Hf O Hf O Hf Hf O Hf O O O O O Hf Hf O Hf Hf O O O Hf O Hf Hf O O Hf O O O Hf O Hf Hf O O Ca O Ba Ba Ca O Ba Ba Ba O O O Ba O", "tags": "0000110001101111111110100001111010101101010011010100110011100000000011001221112122121221222111111121221122212212212212111222111122122112212221111111111111111111", "positions_angstrom": [[4.75, 7.036, 8.515], [2.42, 5.132, 5.769], [0.911, 1.338, 6.034], [9.968, 1.146, 5.265], [6.198, 10.427, 11.942], [7.334, 5.598, 9.179], [4.015, 5.354, 6.147], [6.361, 6.863, 8.725], [9.177, 10.267, 5.698], [10.287, 8.345, 9.656], [1.939, 1.294, 10.053], [8.077, 5.046, 7.868], [2.638, 3.46, 13.051], [3.472, 0.848, 10.352], [6.451, 4.486, 9.948], [9.824, 4.785, 14.059], [2.734, 4.31, 10.413], [8.288, 7.845, 12.286], [3.446, 9.875, 11.014], [2.335, 8.55, 9.112], [1.524, 4.549, 9.344], [4.184, 5.686, 7.756], [3.091, 8.346, 10.539], [8.884, 2.545, 7.98], [4.571, 6.675, 5.359], [6.017, 2.934, 6.122], [1.333, 4.062, 6.363], [6.987, 1.203, 11.499], [2.256, 7.581, 11.634], [7.152, 5.336, 12.379], [4.408, 0.795, 9.036], [9.097, 10.41, 7.338], [9.635, 1.74, 13.177], [2.568, 8.235, 5.378], [4.03, 2.061, 11.267], [8.727, 3.839, 7.007], [0.819, 4.773, 14.678], [6.958, 1.139, 9.757], [7.56, 3.459, 5.917], [8.427, 6.297, 11.948], [10.188, 4.301, 6.37], [6.664, 2.741, 11.906], [1.618, 2.688, 5.528], [0.97, 7.788, 8.731], [1.158, 6.111, 9.036], [0.546, 1.974, 10.484], [4.386, 8.223, 7.455], [0.386, 1.796, 12.083], [6.209, 0.022, 7.374], [9.872, 0.987, 9.816], [0.701, 8.116, 7.196], [10.209, 9.089, 5.178], [0.368, 3.517, 9.987], [3.435, 3.524, 11.691], [6.171, 10.5, 5.744], [0.667, 1.459, 7.634], [8.388, 6.186, 10.268], [4.738, 4.501, 11.984], [4.384, 7.449, 10.038], [5.818, 1.536, 5.283], [7.659, 10.104, 5.168], [1.819, 3.884, 7.884], [4.148, 8.184, 5.832], [5.887, 1.155, 8.484], [1.2, 8.951, 5.892], [4.926, 4.071, 5.73], [9.696, 1.158, 8.224], [5.078, 9.391, 5.243], [9.758, 5.633, 12.617], [6.27, 4.256, 11.555], [1.77, 10.483, 5.904], [5.759, 2.565, 7.693], [1.483, 7.912, 20.166], [4.227, 2.521, 23.408], [0.226, 9.525, 21.819], [6.71, 4.242, 20.134], [5.265, 6.457, 15.223], [5.264, 9.263, 19.694], [6.893, 7.771, 22.305], [4.516, 9.021, 16.414], [4.229, 6.02, 23.406], [3.084, 0.772, 23.829], [9.48, 7.998, 19.825], [5.526, 7.77, 23.777], [2.602, 7.22, 16.071], [0.229, 6.023, 21.819], [5.477, 9.524, 21.821], [10.26, 0.888, 14.396], [0.274, 4.271, 23.774], [8.003, 2.521, 22.016], [8.005, 6.021, 22.014], [2.69, 9.253, 15.59], [6.706, 7.574, 20.227], [1.45, 5.802, 18.103], [1.392, 2.767, 17.848], [5.36, 5.862, 19.645], [9.264, 0.327, 18.85], [1.414, 0.719, 20.063], [8.333, 4.271, 23.827], [0.351, 6.266, 19.691], [5.474, 2.522, 21.82], [3.085, 7.772, 23.828], [3.889, 10.411, 19.019], [9.218, 5.737, 18.62], [0.224, 2.52, 21.816], [9.478, 2.52, 23.404], [3.082, 4.272, 23.832], [6.707, 9.214, 18.261], [5.524, 4.27, 23.777], [9.481, 9.52, 23.407], [6.45, 0.769, 20.094], [9.478, 6.02, 23.404], [0.277, 0.772, 23.776], [2.645, 4.207, 18.657], [1.642, 4.271, 22.303], [2.755, 9.522, 22.017], [9.986, 9.891, 16.294], [5.477, 6.021, 21.82], [1.0, 9.838, 17.727], [4.339, 7.565, 19.104], [4.114, 4.296, 20.14], [8.335, 0.773, 23.832], [4.229, 9.522, 23.406], [6.892, 0.771, 22.306], [0.582, 8.801, 15.069], [8.043, 7.444, 18.526], [2.438, 1.003, 18.151], [3.882, 2.447, 18.435], [2.752, 2.522, 22.018], [2.756, 6.02, 22.017], [5.489, 2.64, 19.664], [5.525, 0.773, 23.778], [1.641, 0.771, 22.302], [4.43, 7.063, 16.894], [4.206, 5.191, 17.778], [8.004, 9.522, 22.023], [1.644, 7.771, 22.303], [6.478, 6.302, 17.912], [8.335, 7.768, 23.831], [0.276, 7.773, 23.775], [6.891, 4.271, 22.303], [1.286, 4.423, 20.218], [7.484, 0.531, 18.055], [0.29, 9.56, 19.681], [2.484, 0.77, 16.096], [6.78, 2.412, 18.043], [0.296, 6.523, 16.285], [8.165, 0.273, 16.217], [5.999, 8.977, 14.134], [0.373, 9.045, 12.445], [1.634, 2.52, 14.856], [9.303, 3.243, 13.688], [7.894, 8.918, 9.873], [6.755, 4.496, 16.092], [3.054, 6.155, 13.654], [3.377, 9.051, 13.858], [8.884, 5.463, 15.158], [9.167, 8.229, 16.991], [9.687, 2.935, 19.491], [8.473, 1.039, 12.263]]}, "structure_after_r2SCAN": {"cell_angstrom": [10.5, 10.5, 29.0], "elements": "Si O Si O O Si Si O Si O O O O Si O Si O O O O Si O Si O O Si Si Si O O O O Si O O Si O O O Si O O O Si O Si O O O O O O O Si Si O O O O O O O Si Si Si O Si O O Si O O O Hf O O O Hf Hf O Hf O O O O O O O O O O Hf O O O Hf O O O Hf O O O O O Hf O O O Hf O Hf O Hf Hf O Hf O O O O O Hf Hf O Hf Hf O O O Hf O Hf Hf O O Hf O O O Hf O Hf Hf O O Ca O Ba Ba Ca O Ba Ba Ba O O O Ba O", "tags": "0000110001101111111110100001111010101101010011010100110011100000000011001221112122121221222111111121221122212212212212111222111122122112212221111111111111111111", "positions_angstrom": [[4.75, 7.036, 8.515], [2.42, 5.132, 5.769], [0.911, 1.338, 6.034], [9.968, 1.146, 5.265], [6.08, 10.502, 11.783], [7.318, 5.598, 9.164], [4.015, 5.354, 6.147], [6.361, 6.863, 8.725], [9.177, 10.267, 5.698], [10.288, 8.37, 9.632], [1.929, 1.306, 10.074], [8.077, 5.046, 7.868], [2.529, 3.532, 13.019], [3.472, 0.871, 10.369], [6.394, 4.509, 9.911], [9.624, 4.89, 13.913], [2.733, 4.328, 10.391], [8.109, 7.947, 12.162], [3.452, 9.874, 10.958], [2.342, 8.579, 9.027], [1.515, 4.56, 9.338], [4.184, 5.686, 7.756], [3.066, 8.371, 10.465], [8.884, 2.545, 7.98], [4.571, 6.675, 5.359], [6.017, 2.934, 6.122], [1.333, 4.062, 6.363], [6.938, 1.253, 11.418], [2.156, 7.587, 11.468], [7.091, 5.392, 12.314], [4.412, 0.834, 9.052], [9.097, 10.41, 7.338], [9.495, 1.845, 13.088], [2.568, 8.235, 5.378], [3.988, 2.084, 11.304], [8.727, 3.839, 7.007], [0.584, 4.909, 14.579], [6.997, 1.185, 9.694], [7.56, 3.459, 5.917], [8.326, 6.404, 11.879], [10.188, 4.301, 6.37], [6.618, 2.78, 11.849], [1.618, 2.688, 5.528], [0.97, 7.788, 8.731], [1.153, 6.116, 9.008], [0.533, 1.991, 10.49], [4.386, 8.223, 7.455], [0.318, 1.803, 12.082], [6.209, 0.022, 7.374], [9.88, 0.993, 9.81], [0.701, 8.116, 7.196], [10.209, 9.089, 5.178], [0.361, 3.531, 9.983], [3.389, 3.553, 11.702], [6.171, 10.5, 5.744], [0.667, 1.459, 7.634], [8.372, 6.209, 10.219], [4.695, 4.518, 11.999], [4.369, 7.46, 10.023], [5.818, 1.536, 5.283], [7.659, 10.104, 5.168], [1.819, 3.884, 7.884], [4.148, 8.184, 5.832], [5.887, 1.155, 8.484], [1.2, 8.951, 5.892], [4.926, 4.071, 5.73], [9.696, 1.158, 8.224], [5.078, 9.391, 5.243], [9.688, 5.802, 12.522], [6.213, 4.295, 11.518], [1.77, 10.483, 5.904], [5.759, 2.565, 7.693], [1.043, 8.15, 19.772], [3.76, 2.76, 23.017], [-0.24, 9.764, 21.429], [6.27, 4.475, 19.735], [4.908, 6.73, 14.88], [4.846, 9.47, 19.325], [6.426, 8.01, 21.914], [4.112, 9.238, 16.103], [3.763, 6.259, 23.016], [2.617, 1.011, 23.439], [9.031, 8.255, 19.421], [5.059, 8.009, 23.386], [2.216, 7.41, 15.768], [-0.238, 6.262, 21.428], [5.011, 9.763, 21.43], [9.98, 1.122, 14.432], [-0.193, 4.51, 23.383], [7.536, 2.76, 21.625], [7.539, 6.26, 21.623], [2.225, 9.464, 15.379], [6.262, 7.792, 19.843], [1.032, 6.055, 17.762], [1.003, 3.001, 17.378], [4.921, 6.073, 19.286], [8.876, 0.512, 18.135], [0.895, 0.979, 19.674], [7.867, 4.51, 23.436], [-0.093, 6.484, 19.321], [5.008, 2.761, 21.43], [2.619, 8.011, 23.438], [3.46, 10.639, 18.73], [8.776, 5.945, 18.274], [-0.243, 2.759, 21.426], [9.012, 2.759, 23.013], [2.616, 4.511, 23.441], [6.276, 9.424, 17.888], [5.058, 4.509, 23.386], [9.015, 9.759, 23.017], [6.052, 1.002, 19.679], [9.011, 6.259, 23.014], [-0.19, 1.011, 23.386], [2.212, 4.443, 18.275], [1.175, 4.51, 21.913], [2.289, 9.761, 21.626], [9.488, 10.124, 16.024], [5.011, 6.26, 21.429], [0.651, 9.989, 17.364], [3.907, 7.78, 18.731], [3.659, 4.552, 19.766], [7.869, 1.012, 23.441], [3.762, 9.761, 23.015], [6.425, 1.01, 21.915], [0.147, 8.992, 14.855], [7.599, 7.646, 18.15], [2.027, 1.221, 17.861], [3.441, 2.668, 18.124], [2.286, 2.761, 21.628], [2.289, 6.259, 21.626], [5.073, 2.862, 19.282], [5.059, 1.012, 23.388], [1.175, 1.01, 21.911], [4.045, 7.283, 16.572], [3.773, 5.372, 17.358], [7.537, 9.761, 21.633], [1.177, 8.01, 21.912], [6.032, 6.513, 17.528], [7.868, 8.008, 23.44], [-0.191, 8.012, 23.385], [6.424, 4.51, 21.912], [0.816, 4.63, 19.817], [6.992, 0.747, 17.583], [-0.121, 9.749, 19.289], [2.246, 0.969, 15.867], [6.337, 2.647, 17.628], [-0.11, 6.806, 15.981], [7.569, 0.363, 15.733], [5.651, 9.209, 14.002], [0.374, 9.22, 12.295], [1.384, 2.755, 14.882], [9.145, 3.382, 13.416], [7.87, 8.957, 9.825], [6.334, 4.708, 15.716], [2.724, 6.216, 13.497], [2.748, 9.36, 13.582], [8.601, 5.528, 14.951], [8.665, 8.404, 16.597], [9.255, 3.135, 19.069], [8.405, 1.058, 12.164]]}, "run_times": ["melt and quench of 2 cells with the learned potential PET-MAD, 64 runs (160 atoms): 2,040 to 4,809 s each on 4 vCPUs (AMD EPYC, Intel Xeon).", "r²SCAN relaxation, 128 runs (160 atoms): 93 to 1,182 s each on 16 vCPUs (AMD EPYC, Intel Xeon).", "HSE06 single point, 4 runs (160 atoms): 399 to 710 s each on 16 vCPUs (AMD EPYC, Intel Xeon)."]}